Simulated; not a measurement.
{"subject": "Diffusion of N as an interstitial along the Σ3 (111)[1-10] symmetric tilt boundary of NiSi2 (fluorite)", "series": ["Interstitials diffusing along the Σ3 (111)[1-10] symmetric tilt boundary of NiSi2 (fluorite), in which the moving element changes", "Diffusion of N as an interstitial along grain boundaries of NiSi2 (fluorite), in which the boundary changes"], "method": "Plane-wave PAW r²SCAN, at a cutoff of 510 eV, with no spin–orbit coupling, zero-point energy, tunnelling or entropy. The periodic cell has 210 sites and one defect, 10.1 Å from its images. Its size is fixed, as are the atoms at its second boundary, 16.4 Å away. The perfect crystal's cell has 96 sites, and meshes that are about as dense. A learned potential proposed the defect's forms and the hops between them, some of several atoms at once, within about 4.5 Å of the boundary. An optimiser of ours then relaxed on r²SCAN's forces the forms that might be lowest, and the forms and saddles of the lowest routes, aiming at 0.03 eV/Å, on 4 k-points and with a Gaussian smearing of 0.25 eV. Those runs had no spin. For some lesser hop it found only a path that stays under the route's top, and no saddle. Hops in which atoms pass from site to site in a ring round the cell, or that take an antisite about half its width from the rest of the defect, were left out. Each relaxed hop was traced from end to end, in steps that move no atom by more than about 1 Å, so a short one may have no points but its ends and its top. No frequencies were calculated. Each energy is a single point on 21 k-points, with a search for lower electronic states, extrapolated from a smearing of 0.15 eV. There the program solves a few k-points and interpolates to the rest, and the search's trials take a coarser mesh. The other methods are such single points on r²SCAN's deciding structures, on 21 k-points, scaled to their own volume of NiSi2: PBEsol (480 eV, lengths × 1.0007) and RPBE (480 eV, lengths × 1.0174). Lengths, charges and moments are r²SCAN's. A route is a chain of hops that carries N on without end, at least partly along the named direction, and its migration barrier is its highest point over that defect's lowest form. Each migration barrier counts from the lowest state in its own cell, so where the boundary binds the mover it can have a higher one than the crystal and still carry more.", "known_errors": "In random cases without a gap, a second search, twice as hard and on another potential, changed the easiest direction's value by 0.03 eV on average (2% of the mean value), and by over 0.1 eV in 4 of 32, and the other direction's by 0.02 eV on average (1% of the mean value), and by over 0.1 eV in 3 of 32. In tests, mostly of metals' grain boundaries, a new search in a cell of about twice the area changed the easiest direction's value by 0.15 eV on average (8% of the mean value), and by over 0.1 eV in 7 of 12, and the other direction's by 0.13 eV on average (6% of the mean value), and by over 0.1 eV in 3 of 11. One ordered boundary or interface at 0 K isn't a real one, which is more disordered and has many routes. ", "lab_check": "Too few measurements could be compared to pass or fail our migration barriers in conducting compounds. The mean error of r²SCAN was 1.56 eV for 3 loosely measured activation energies of guests in films of TiN (205% of their size, with all of ours too high). Such measurements disagree widely, and a film may have open gaps between its grains.", "clean_boundary": {"method": "r²SCAN", "crystal": "fluorite", "sigma": 3, "disorientation_deg": 60.0, "energy_J_m2": 0.639, "excess_volume_A": 0.82, "work_of_separation_J_m2": 1.59, "roomiest_hole_radius_A": 2.51, "roomiest_hole_radius_in_the_bulk_A": 2.33, "repeat_in_coincidence_cells": 1, "found_by": "A search of 7,980 trials on interatomic potentials, ranked by the learned PET-MAD, varied the grains' slide, the boundary's number of atoms and its repeat, at the crystal's composition. r²SCAN relaxed the lowest candidates, and this is the lowest of those that ended soundly, or the simplest that ties with it."}, "doubts": ["Some of these results are doubtful; see the notes after them."], "in_the_perfect_crystal": [{"defect": "N as an interstitial", "searched": {"PET-MAD": {"starts": 23, "forms": 2, "paths": 53}, "r²SCAN": {"forms": 2, "paths": 2, "further_tops_looked_at": 3}}, "forms": [{"form": "A", "N": {"neighbours_A": {"Si": [1.67, 1.67], "Ni": [1.84]}, "next_atom_beyond_those_A": 2.63, "Voronoi_volume_A3": 11.2, "Bader_charge_e": -2.07}, "over_the_lowest_form_eV": {"r²SCAN": 0.0}}], "main_hops": [{"hop": 1, "between_forms": ["A", "A"], "atoms_that_move_A": [["N", 2.27]], "N_at_the_top": {"neighbours_A": {"Si": [1.65, 1.65], "Ni": [2.09, 2.09]}, "next_atom_beyond_those_A": 2.89, "Voronoi_volume_A3": 10.9, "Bader_charge_e": -2.14}, "top_over_its_two_ends_eV": {"r²SCAN": [0.41, 0.41]}, "top_over_the_lowest_form_eV": {"r²SCAN": 0.41}}], "lowest_route_in_any_direction": {"hops_in_a_repeat": 2, "repeat_A": 3.8, "highest_hop": 1, "migration_barrier_eV": {"r²SCAN": 0.41, "PBEsol": 0.35, "RPBE": 0.33}}}], "at_the_boundary": [{"defect": "N as an interstitial", "searched": {"PET-MAD": {"starts": 58, "forms": 19, "paths": 1037}, "r²SCAN": {"forms": 4, "paths": 4, "further_tops_looked_at": 29}}, "forms": [{"form": "A", "N": {"height_A": 0.0, "neighbours_A": {"Si": [1.78, 1.78], "Ni": [2.2, 2.2]}, "next_atom_beyond_those_A": 3.31, "Voronoi_volume_A3": 12.4, "Bader_charge_e": -2.01}, "atoms_between_sites": ["N", "Si", "Si"], "host_atoms_well_off_their_sites": 2, "over_the_lowest_form_eV": {"r²SCAN": 0.0}}, {"form": "B", "N": {"height_A": 0.21, "neighbours_A": {"Si": [1.66, 1.68], "Ni": [2.14]}, "next_atom_beyond_those_A": 2.89, "Voronoi_volume_A3": 15.5, "Bader_charge_e": -2.08}, "over_the_lowest_form_eV": {"r²SCAN": 0.22}}], "main_hops": [{"hop": 1, "between_forms": ["B", "B"], "atoms_that_move_A": [["N", 1.35]], "N_at_the_top": {"height_A": 0.03, "neighbours_A": {"Si": [1.64, 1.64]}, "next_atom_beyond_those_A": 2.69, "Voronoi_volume_A3": 17.1, "Bader_charge_e": -2.06}, "top_over_its_two_ends_eV": {"r²SCAN": [0.11, 0.11]}, "top_over_the_lowest_form_eV": {"r²SCAN": 0.34}}, {"hop": 2, "between_forms": ["B", "B"], "atoms_that_move_A": [["N", 2.45]], "N_at_the_top": {"height_A": 0.18, "neighbours_A": {"Si": [1.86, 2.2, 2.31], "Ni": [2.0, 2.11]}, "next_atom_beyond_those_A": 2.71, "Voronoi_volume_A3": 13.0, "Bader_charge_e": -1.56}, "top_over_its_two_ends_eV": {"r²SCAN": [0.89, 0.89]}, "top_over_the_lowest_form_eV": {"r²SCAN": 1.11}}], "lowest_route_along_[1-10]": {"hops_in_a_repeat": 2, "repeat_A": {"[1-10]": 3.81, "[11-2]": 0.0}, "highest_hop": 2, "migration_barrier_eV": {"r²SCAN": 1.11, "PBEsol": 1.05, "RPBE": 1.0}}, "lowest_route_along_[11-2]": {"hops_in_a_repeat": 2, "repeat_A": {"[1-10]": 1.91, "[11-2]": 3.3}, "highest_hop": 2, "migration_barrier_eV": {"r²SCAN": 1.11, "PBEsol": 1.05, "RPBE": 1.0}}}], "result": {"in the perfect crystal": {"migration_barrier_eV": {"r²SCAN": 0.41, "PBEsol": 0.35, "RPBE": 0.33}}, "along [1-10]": {"migration_barrier_eV": {"r²SCAN": 1.11, "PBEsol": 1.05, "RPBE": 1.0}}, "along [11-2]": {"migration_barrier_eV": {"r²SCAN": 1.11, "PBEsol": 1.05, "RPBE": 1.0}}, "segregation_energy_eV_negative_if_bound": {"r²SCAN": -1.02, "PBEsol": -1.23, "RPBE": -0.98}, "easiest_top_over_the_lowest_state_in_the_perfect_crystal_eV": {"r²SCAN": 0.1, "PBEsol": -0.17, "RPBE": 0.02}, "easiest_direction_less_the_perfect_crystal_eV": {"r²SCAN": 0.7, "PBEsol": 0.7, "RPBE": 0.68}, "agreement": "The methods agree on the sign. In r²SCAN, PBEsol and RPBE the migration barrier is higher along the boundary. They span 0.02 eV, or 3% of the largest.", "with_the_segregation_energy_counted": {"about": "That difference plus the segregation energy is the change in the activation energy of the flux that this defect carries, while it's dilute and in equilibrium with the perfect crystal. A strongly bound one soon fills its sites, and then gains less. Another defect may carry more.", "easiest_direction_less_the_perfect_crystal_eV": {"r²SCAN": -0.32, "PBEsol": -0.53, "RPBE": -0.3}, "agreement": "The methods agree on the sign. In r²SCAN, PBEsol and RPBE that flux has a lower activation energy along the boundary. They span 0.23 eV, or 43% of the largest."}, "log10_rates": {"about": "The common logarithm of (kT/h) exp(−E/kT), per second, with that migration barrier as E. The prefactor is assumed, and entropies and correlation are left out, so it may be off by a few powers of ten. It's for a defect that is already there.", "at_100_C": {"easiest direction": {"r²SCAN": -2.1, "PBEsol": -1.3, "RPBE": -0.6, "spread": 1.5}, "perfect crystal": {"r²SCAN": 7.4, "PBEsol": 8.2, "RPBE": 8.4, "spread": 1.0}}, "at_400_C": {"easiest direction": {"r²SCAN": 4.8, "PBEsol": 5.3, "RPBE": 5.7, "spread": 0.9}, "perfect crystal": {"r²SCAN": 10.1, "PBEsol": 10.5, "RPBE": 10.7, "spread": 0.6}}}}, "structures": {"of": "N as an interstitial, at the boundary, relaxed in r²SCAN", "cell_A": [[9.5214, -3.2983, 0.0], [7.6171, 6.5966, 0.0], [0.0, 0.0, 32.7343]], "boundary_at_z_A": 16.37, "symbols": "Si Si Si Si Si Si Si Si Si Si Si Si Si Si Ni Si Si Ni Si Si Ni Si Si Ni Si Si Ni Si Si Ni Si Si Ni Si Si Ni Si Si Ni Si Si Ni Ni Si Si Ni Si Si Ni Si Si Ni Si Si Ni Si Si Ni Si Si Ni Si Si Ni Si Si Ni Si Si Ni Ni Si Si Ni Si Si Ni Si Si Ni Si Si Ni Si Si Ni Si Si Ni Si Si Ni Si Si Ni Si Si Ni Ni Si Si Ni Si Si Ni Si Si Ni Si Si Ni Si Si Ni Si Si Ni Si Si Ni Si Si Ni Si Si Ni Ni Si Si Ni Si Si Ni Si Si Ni Si Si Ni Si Si Ni Si Si Ni Si Si Ni Si Si Ni Si Si Ni Ni Si Si Ni Si Si Ni Si Si Ni Si Si Ni Si Si Ni Si Si Ni Si Si Ni Si Si Ni Si Si Ni Ni Si Si Ni Si Si Ni Si Si Ni Si Si Ni Si Si Ni Si Si Ni Si Si Ni Si Si Ni Si Si Ni N", "lowest_form_A": [[1.9, 0.0, 1.2], [1.9, 0.0, 31.53], [5.71, 0.0, 1.2], [5.71, 0.0, 31.53], [7.62, 3.3, 1.2], [7.62, 3.3, 31.53], [9.52, 0.0, 1.2], [9.52, 0.0, 31.53], [11.43, 3.3, 1.2], [11.43, 3.3, 31.53], [13.33, -0.0, 1.2], [13.33, -0.0, 31.53], [15.23, 3.3, 1.2], [15.23, 3.3, 31.53], [1.9, 2.2, 2.09], [3.81, 1.1, 2.66], [1.91, 2.2, 4.32], [3.81, 1.1, 5.12], [1.9, -0.0, 5.84], [3.81, 1.09, 7.42], [1.9, -0.0, 8.18], [1.91, 2.19, 8.98], [1.91, -0.01, 10.53], [1.9, 2.18, 11.29], [3.8, 1.08, 12.1], [1.9, 2.14, 13.75], [3.85, 1.08, 14.36], [3.23, 0.32, 16.37], [0.61, 0.32, 16.37], [3.85, 1.08, 18.37], [1.9, 2.14, 18.99], [3.81, 1.08, 20.63], [1.9, 2.18, 21.45], [1.91, -0.01, 22.2], [1.91, 2.19, 23.76], [1.9, -0.0, 24.56], [3.81, 1.09, 25.31], [1.9, -0.0, 26.9], [3.81, 1.09, 27.62], [1.9, 2.19, 28.42], [3.81, 1.1, 30.08], [1.9, 2.2, 30.65], [5.71, 2.2, 2.08], [7.62, 1.1, 2.67], [5.72, 2.19, 4.32], [7.62, 1.09, 5.13], [5.71, -0.01, 5.84], [7.62, 1.09, 7.43], [5.71, -0.01, 8.2], [5.71, 2.19, 8.96], [5.71, -0.01, 10.54], [5.7, 2.18, 11.27], [7.61, 1.09, 12.07], [5.71, 2.19, 13.69], [7.62, 1.1, 14.3], [5.76, -0.04, 15.16], [5.76, -0.04, 17.57], [7.62, 1.1, 18.44], [5.72, 2.19, 19.04], [7.61, 1.09, 20.67], [5.71, 2.18, 21.46], [5.72, -0.01, 22.19], [5.72, 2.19, 23.77], [5.71, -0.01, 24.54], [7.62, 1.09, 25.3], [5.71, -0.01, 26.89], [7.62, 1.09, 27.61], [5.71, 2.19, 28.42], [7.62, 1.1, 30.07], [5.71, 2.2, 30.65], [7.62, 5.5, 2.09], [9.52, 4.4, 2.66], [7.62, 5.5, 4.32], [9.52, 4.39, 5.12], [7.62, 3.29, 5.85], [9.52, 4.39, 7.42], [7.62, 3.29, 8.2], [7.63, 5.49, 8.96], [7.62, 3.29, 10.55], [7.63, 5.48, 11.26], [9.52, 4.44, 12.22], [7.62, 5.49, 13.66], [9.52, 4.49, 14.54], [7.57, 3.28, 15.17], [7.57, 3.28, 17.57], [9.53, 4.49, 18.2], [7.62, 5.49, 19.07], [9.53, 4.44, 20.52], [7.63, 5.48, 21.47], [7.62, 3.29, 22.19], [7.63, 5.49, 23.77], [7.62, 3.29, 24.54], [9.52, 4.39, 25.31], [7.62, 3.29, 26.89], [9.52, 4.39, 27.62], [7.61, 5.5, 28.41], [9.52, 4.4, 30.08], [7.62, 5.5, 30.64], [9.52, 2.2, 2.09], [11.42, 1.1, 2.66], [9.52, 2.19, 4.32], [11.42, 1.1, 5.12], [9.52, 0.0, 5.86], [11.42, 1.09, 7.43], [9.53, 0.01, 8.23], [9.52, 2.21, 9.01], [9.53, 0.02, 10.58], [9.52, 2.24, 11.36], [11.43, 1.08, 12.07], [9.53, 2.26, 13.81], [11.42, 1.08, 14.3], [9.52, -0.01, 15.16], [9.53, -0.01, 17.57], [11.42, 1.08, 18.44], [9.53, 2.26, 18.92], [11.43, 1.08, 20.66], [9.52, 2.24, 21.38], [9.53, 0.02, 22.16], [9.52, 2.21, 23.73], [9.53, 0.01, 24.51], [11.43, 1.09, 25.31], [9.52, 0.0, 26.88], [11.42, 1.09, 27.62], [9.52, 2.19, 28.42], [11.42, 1.1, 30.07], [9.52, 2.2, 30.65], [11.43, 5.5, 2.09], [13.33, 4.4, 2.66], [11.42, 5.49, 4.32], [13.33, 4.39, 5.12], [11.42, 3.29, 5.84], [13.33, 4.39, 7.43], [11.42, 3.29, 8.19], [11.42, 5.49, 8.97], [11.42, 3.29, 10.55], [11.42, 5.48, 11.27], [13.33, 4.39, 12.05], [11.42, 5.49, 13.66], [13.34, 4.39, 14.27], [11.48, 3.27, 15.18], [11.48, 3.27, 17.56], [13.34, 4.39, 18.46], [11.43, 5.49, 19.07], [13.33, 4.39, 20.69], [11.42, 5.48, 21.47], [11.42, 3.29, 22.19], [11.42, 5.49, 23.77], [11.42, 3.29, 24.54], [13.33, 4.39, 25.3], [11.42, 3.29, 26.89], [13.33, 4.39, 27.61], [11.42, 5.49, 28.42], [13.33, 4.4, 30.07], [11.43, 5.5, 30.65], [13.33, 2.2, 2.09], [15.23, 1.1, 2.66], [13.33, 2.19, 4.32], [15.23, 1.09, 5.12], [13.33, -0.0, 5.84], [15.24, 1.09, 7.43], [13.33, -0.01, 8.2], [13.33, 2.19, 8.95], [13.32, -0.02, 10.54], [13.33, 2.19, 11.26], [15.24, 1.09, 12.04], [13.31, 2.18, 13.68], [15.22, 1.09, 14.27], [13.33, 0.01, 15.16], [13.34, 0.01, 17.57], [15.23, 1.09, 18.47], [13.32, 2.18, 19.06], [15.24, 1.09, 20.69], [13.33, 2.19, 21.48], [13.32, -0.01, 22.19], [13.33, 2.19, 23.78], [13.33, -0.01, 24.54], [15.24, 1.09, 25.31], [13.33, -0.01, 26.89], [15.23, 1.09, 27.61], [13.33, 2.19, 28.42], [15.23, 1.1, 30.07], [13.33, 2.2, 30.65], [15.23, 5.5, 2.09], [17.14, 4.4, 2.67], [15.23, 5.49, 4.32], [17.14, 4.4, 5.13], [15.24, 3.29, 5.84], [17.14, 4.4, 7.44], [15.24, 3.29, 8.2], [15.24, 5.49, 8.96], [15.24, 3.29, 10.54], [15.24, 5.49, 11.27], [17.14, 4.38, 12.1], [15.25, 5.49, 13.69], [17.1, 4.37, 14.36], [15.18, 3.25, 15.16], [15.18, 3.25, 17.57], [17.11, 4.37, 18.37], [15.25, 5.49, 19.05], [17.15, 4.38, 20.63], [15.24, 5.49, 21.46], [15.25, 3.29, 22.2], [15.24, 5.49, 23.77], [15.24, 3.29, 24.54], [17.14, 4.4, 25.3], [15.24, 3.29, 26.89], [17.14, 4.4, 27.6], [15.23, 5.49, 28.42], [17.14, 4.4, 30.07], [15.23, 5.5, 30.65], [1.92, -0.89, 16.37]], "top_of_the_easiest_route_A": [[1.9, 0.0, 1.2], [1.9, 0.0, 31.53], [5.71, 0.0, 1.2], [5.71, 0.0, 31.53], [7.62, 3.3, 1.2], [7.62, 3.3, 31.53], [9.52, 0.0, 1.2], [9.52, 0.0, 31.53], [11.43, 3.3, 1.2], [11.43, 3.3, 31.53], [13.33, 0.0, 1.2], [13.33, 0.0, 31.53], [15.23, 3.3, 1.2], [15.23, 3.3, 31.53], [1.9, 2.2, 2.08], [3.81, 1.1, 2.66], [1.9, 2.19, 4.31], [3.81, 1.09, 5.11], [1.91, -0.01, 5.83], [3.81, 1.08, 7.42], [1.91, -0.02, 8.18], [1.9, 2.18, 8.95], [1.91, -0.02, 10.53], [1.9, 2.18, 11.26], [3.79, 1.07, 12.09], [1.9, 2.16, 13.72], [3.78, 1.04, 14.33], [1.75, -0.12, 15.28], [1.93, 0.12, 17.63], [3.82, 1.11, 18.48], [1.91, 2.23, 19.07], [3.81, 1.1, 20.71], [1.9, 2.21, 21.49], [1.91, -0.0, 22.2], [1.9, 2.2, 23.8], [1.91, -0.0, 24.55], [3.8, 1.1, 25.32], [1.9, -0.0, 26.9], [3.81, 1.1, 27.62], [1.9, 2.2, 28.42], [3.81, 1.1, 30.08], [1.9, 2.2, 30.65], [5.71, 2.2, 2.08], [7.62, 1.1, 2.66], [5.71, 2.19, 4.31], [7.61, 1.09, 5.12], [5.71, -0.01, 5.84], [7.61, 1.08, 7.42], [5.71, -0.02, 8.2], [5.71, 2.17, 8.96], [5.7, -0.03, 10.55], [5.7, 2.16, 11.27], [7.62, 1.1, 12.1], [5.68, 2.16, 13.71], [7.64, 1.14, 14.34], [5.73, -0.0, 15.18], [5.72, 0.01, 17.58], [7.62, 1.09, 18.47], [5.7, 2.18, 19.1], [7.62, 1.1, 20.7], [5.72, 2.19, 21.51], [5.7, -0.02, 22.19], [5.72, 2.2, 23.8], [5.7, -0.02, 24.53], [7.6, 1.09, 25.31], [5.71, -0.01, 26.89], [7.61, 1.09, 27.61], [5.71, 2.2, 28.42], [7.62, 1.1, 30.07], [5.71, 2.2, 30.65], [7.62, 5.5, 2.08], [9.52, 4.4, 2.66], [7.62, 5.49, 4.32], [9.52, 4.39, 5.11], [7.62, 3.29, 5.83], [9.52, 4.38, 7.42], [7.61, 3.27, 8.18], [7.63, 5.47, 8.95], [7.61, 3.26, 10.53], [7.63, 5.46, 11.24], [9.53, 4.37, 12.12], [7.6, 5.48, 13.6], [9.57, 4.34, 14.39], [7.57, 3.43, 15.28], [7.52, 3.23, 17.63], [9.48, 4.4, 18.15], [7.61, 5.5, 19.05], [9.52, 4.4, 20.51], [7.65, 5.48, 21.44], [7.62, 3.3, 22.21], [7.63, 5.48, 23.77], [7.62, 3.29, 24.56], [9.52, 4.4, 25.32], [7.62, 3.3, 26.9], [9.52, 4.4, 27.63], [7.62, 5.5, 28.42], [9.52, 4.4, 30.08], [7.62, 5.5, 30.65], [9.52, 2.2, 2.08], [11.43, 1.1, 2.66], [9.52, 2.19, 4.32], [11.42, 1.09, 5.12], [9.52, -0.01, 5.84], [11.42, 1.08, 7.42], [9.52, -0.01, 8.19], [9.52, 2.19, 8.96], [9.52, -0.01, 10.54], [9.52, 2.19, 11.27], [11.43, 1.07, 12.05], [9.54, 2.15, 13.69], [11.45, 1.06, 14.28], [9.54, -0.03, 15.18], [9.53, -0.02, 17.58], [11.44, 1.1, 18.45], [9.53, 2.21, 18.99], [11.44, 1.1, 20.69], [9.53, 2.24, 21.42], [9.52, 0.02, 22.19], [9.52, 2.22, 23.75], [9.52, 0.02, 24.53], [11.42, 1.1, 25.32], [9.52, 0.0, 26.89], [11.42, 1.1, 27.62], [9.51, 2.19, 28.42], [11.42, 1.1, 30.08], [9.52, 2.2, 30.65], [11.43, 5.5, 2.08], [13.33, 4.4, 2.66], [11.43, 5.49, 4.31], [13.33, 4.39, 5.12], [11.42, 3.29, 5.84], [13.33, 4.38, 7.42], [11.42, 3.28, 8.18], [11.42, 5.48, 8.97], [11.43, 3.28, 10.53], [11.41, 5.46, 11.29], [13.34, 4.38, 12.06], [11.44, 5.46, 13.73], [13.36, 4.39, 14.29], [11.52, 3.24, 15.14], [11.49, 3.26, 17.54], [13.33, 4.39, 18.45], [11.41, 5.48, 18.97], [13.34, 4.39, 20.68], [11.39, 5.47, 21.41], [11.43, 3.3, 22.2], [11.41, 5.49, 23.75], [11.43, 3.3, 24.55], [13.34, 4.39, 25.31], [11.42, 3.3, 26.9], [13.33, 4.39, 27.62], [11.43, 5.49, 28.42], [13.33, 4.4, 30.07], [11.43, 5.5, 30.65], [13.33, 2.2, 2.08], [15.23, 1.1, 2.66], [13.33, 2.19, 4.31], [15.23, 1.1, 5.12], [13.33, -0.01, 5.84], [15.23, 1.09, 7.42], [13.33, -0.02, 8.19], [13.33, 2.18, 8.95], [13.33, -0.02, 10.53], [13.33, 2.18, 11.25], [15.23, 1.07, 12.04], [13.35, 2.18, 13.69], [15.25, 1.08, 14.28], [13.34, -0.03, 15.18], [13.34, -0.01, 17.57], [15.24, 1.09, 18.46], [13.34, 2.19, 19.04], [15.24, 1.09, 20.7], [13.34, 2.2, 21.48], [13.33, 0.0, 22.22], [13.33, 2.2, 23.79], [13.33, 0.0, 24.56], [15.24, 1.1, 25.32], [13.33, -0.0, 26.91], [15.23, 1.1, 27.63], [13.33, 2.19, 28.42], [15.23, 1.1, 30.08], [13.33, 2.2, 30.65], [15.23, 5.5, 2.08], [17.14, 4.4, 2.66], [15.23, 5.49, 4.31], [17.14, 4.39, 5.12], [15.24, 3.29, 5.84], [17.14, 4.39, 7.42], [15.24, 3.29, 8.2], [15.24, 5.49, 8.97], [15.24, 3.29, 10.54], [15.24, 5.49, 11.29], [17.14, 4.37, 12.06], [15.25, 5.51, 13.74], [17.14, 4.35, 14.3], [15.24, 3.26, 15.17], [15.23, 3.29, 17.58], [17.14, 4.4, 18.47], [15.23, 5.48, 19.04], [17.14, 4.4, 20.7], [15.24, 5.5, 21.48], [15.25, 3.29, 22.19], [15.23, 5.49, 23.79], [15.25, 3.29, 24.54], [17.14, 4.41, 25.31], [15.24, 3.3, 26.89], [17.14, 4.4, 27.61], [15.23, 5.49, 28.42], [17.14, 4.4, 30.07], [15.23, 5.5, 30.65], [1.1, -2.01, 16.19]]}, "notes_on_the_results": {"doubts": ["For N as an interstitial, at the boundary: its lowest form also has Si of the clean cell over 0.7 Å from any site, as when the guest pushes an atom aside or takes its place. Its routes don't pass that form, so its barriers assume equilibrium between the forms, and leaving it may take more."]}, "run_times": ["search for forms and paths on the learned potential PET-MAD, 2 runs (211 atoms): 84 to 7,016 s each on 16 vCPUs (AMD EPYC, Intel Xeon).", "r²SCAN relaxations of forms, paths and saddles in the DFT code, 20 runs (211 atoms): 154 to 4,501 s each on 16 vCPUs (AMD EPYC, AMD EPYC 9755, Intel Xeon, Intel Xeon 6975P-C, Intel Xeon Platinum 8259CL).", "search for forms and paths on the learned potential PET-MAD, 20 runs (97 to 211 atoms): 3 to 4,078 s each on 8 vCPUs (AMD EPYC, Intel Xeon).", "r²SCAN relaxations of forms, paths and saddles in the DFT code, 4 runs (211 atoms): 15 to 43 s each on one H100.", "r²SCAN single point, with a search for lower electronic states, in the DFT code, 4 runs (211 atoms): 62 to 77 s each on one H100.", "PBEsol stresses of the perfect crystal, for its lattice, in the DFT code (3 atoms): 6 s on 16 vCPUs (AMD EPYC).", "PBEsol single point, with a search for lower electronic states, in the DFT code, 2 runs (211 atoms): 30 to 32 s each on one H100.", "RPBE stresses of the perfect crystal, for its lattice, in the DFT code (3 atoms): 6 s on 16 vCPUs (AMD EPYC).", "RPBE single point, with a search for lower electronic states, in the DFT code, 2 runs (211 atoms): 32 to 33 s each on one H100.", "r²SCAN single point, with a search for lower electronic states, in the DFT code, in which at least one calculation stopped for want of memory: 170 s on 16 vCPUs (Intel Xeon 6975P-C).", "r²SCAN single point, with a search for lower electronic states, in the DFT code (210 atoms): 1,012 s on 32 vCPUs (Intel Xeon).", "PBEsol single point, with a search for lower electronic states, in the DFT code (210 atoms): 766 s on 16 vCPUs (Intel Xeon 6975P-C).", "RPBE single point, with a search for lower electronic states, in the DFT code (210 atoms): 616 s on 16 vCPUs (AMD EPYC).", "r²SCAN relaxations of forms, paths and saddles in the DFT code, 7 runs (97 atoms): 65 to 1,373 s each on 8 vCPUs (AMD EPYC, Intel Xeon).", "r²SCAN single point, with a search for lower electronic states, in the DFT code, 3 runs (96 to 97 atoms): 501 to 725 s each on 8 vCPUs (AMD EPYC, Intel Xeon).", "PBEsol single point, with a search for lower electronic states, in the DFT code, 3 runs (96 to 97 atoms): 236 to 284 s each on 8 vCPUs (AMD EPYC, Intel Xeon).", "RPBE single point, with a search for lower electronic states, in the DFT code, 3 runs (96 to 97 atoms): 290 to 394 s each on 8 vCPUs (AMD EPYC, AMD EPYC 9755, Intel Xeon)."]}